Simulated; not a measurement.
{"formula": "MnFeGe", "space_group": "P-3m1", "property": "surface energy and work function", "of": {"face": "(1 0 -1 1)", "termination": "half a plane of Mn, with Fe at 0.10 Å beneath it as cut"}, "method": {"name": "r²SCAN on a slab", "program": "dft", "known_error": "In our r²SCAN tests on four faces of Fe and Ni, work functions were 0.25 to 1.0 eV too low, and Fe's mean surface energy matched measurement; other magnets' are untested."}, "notes": ["The slab was started in the crystal's magnetic order, and no other was tried at the face.", "The surface stress is rough: in our test on one face of a metal, it went from 0.8 to 1.9 N/m with the mesh and the thickness.", "The moments are sizes, for each element's outermost atoms, however deep those lie. Each is within a sphere whose radius is about 0.4 of its atom's shortest bond, so a change in that bond at the face changes the value by that alone.", "The cut leaves half of one plane on each side, and a face that ends in a whole plane can have very different values.", "The cut breaks 26.4 Mn–Fe (2.62 to 2.87 Å), 18.9 Mn–Ge (2.70 to 2.76 Å), 15.1 Fe–Ge (2.41 to 2.46 Å) and 3.8 Mn–Mn (2.66 Å) bonds per nm², for the two new faces together.", "The slab is bare and stoichiometric. A learned potential (PET-OMat) chose its cut and starting positions, from which r²SCAN relaxed it. A reconstruction may have been missed, and no other thickness was tried.", "The remaining notes are on the crystal's structure and ground state.", "r²SCAN puts the magnetic metals Cr, Fe and Co too low in energy beside many of their compounds, so one that has been made can seem unstable, most of all where that element is among its competing phases.", "r²SCAN can give a metal moments that are too large, or that the real one lacks, and can choose the wrong order.", "r²SCAN's large moments on Mn made several metals' volumes over 5% too large in our tests."], "caution": "Some of these results are doubtful; see the notes after them.", "structure": {"cell": {"a": 4.133, "c": 5.323}, "sites": [["Mn", "1a", 0, 0, 0], ["Mn", "1b", 0, 0, 0.5], ["Fe", "2d", "1/3", "2/3", 0.2015], ["Ge", "2d", "1/3", "2/3", 0.7387]], "relaxed_in": "r²SCAN", "starting_structure": "a calculated one from the Open Quantum Materials Database", "slab": {"atoms": 48, "thickness_A": 11.9, "surface_cell": {"a": 6.74, "b": 8.27, "gamma": 107.9}}}, "values": {"surface_energy_J_per_m2": 1.44, "work_function_eV": 4.14, "tensile_surface_stress_averaged_over_directions_N_per_m": 1.1, "outer_atoms_move_out_from_slab_middle_A": {"Mn": -0.63}, "moment_within_spheres_of_topmost_atoms_μB": {"Mn": 3.71, "Fe": 2.81}, "their_moment_within_spheres_in_the_crystal_μB": {"Mn": 3.74, "Fe": 1.99}}, "ground_state": {"method": "r²SCAN", "program": "dft", "energy_above_hull_meV_per_atom": 97, "magnetic_order": "ferrimagnetic"}, "notes_on_the_results": {"notes": ["Relaxing forms new Fe–Fe bonds of 2.40 Å.", "It moves Ge atoms by up to 2.0 Å, so the values are of a face that has rearranged, and may no longer end as it was cut.", "Another cut of this face gives 1.59 J/m², as the mean of its two sides.", "The remaining notes are on the crystal's structure and ground state.", "The crystal's relaxation began in space group P6_3/mmc with 6 atoms in the primitive cell, and didn't keep that symmetry.", "The crystal lies 97 meV per atom above another structure of this formula, one built by analogy with a form of MnNiGe, in space group Pnma.", "Against the structure on which the magnetic orders were first compared, the lowest one's relaxation strains the crystal by up to 1.3% and shifts atoms by up to 0.26 Å."]}, "run_times": {"this_property": ["The learned potential PET-OMat, first guess at the structure, which DFT may not use (6 atoms): 11 s on 4 vCPUs (Intel Xeon).", "The learned potential PET-OMat, screening and relaxations of candidate slabs, 3 runs (at most 96 atoms): from 28 s (1 face) to 3.7 min (12 faces) on 16 vCPUs, summing to 5.0 min.", "r²SCAN relaxation in a fixed cell, 6 runs (spin-polarised, cell with vacuum): from 2.6 min (18 atoms, 63 k-points, 5 steps) to 2.0 h (48 atoms, 30 k-points, 18 steps) on 16 vCPUs, summing to 3.3 h.", "r²SCAN single point, 11 runs (spin-polarised): from 18 s (6 atoms, 2,548 k-points) to 9.4 min (36 atoms, 77 k-points, cell with vacuum) on 16 vCPUs, summing to 39 min.", "r²SCAN single point (48 atoms, 63 k-points, spin-polarised, cell with vacuum): 11 min on 32 vCPUs (Intel Xeon).", "Together these used 71 vCPU-hours.", "These runs were for 6 cuts of its faces together."]}}